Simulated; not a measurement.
{"formula": "Ag3Sc(AsO4)2", "space_group": "C2/m", "property": "dielectric response", "method": {"name": "r²SCAN perturbation theory, at 0 K", "program": "dft"}, "notes": ["In our tests on crystals that have gaps under 1.5 eV and no Pb or Bi, the electronic permittivity was up to 40% off.", "The indices and the reflectance, at normal incidence, hold well below the gap and above the vibrations, and the polarisability is by Clausius and Mossotti's relation. A single permittivity is a mean over directions, and the single index and the reflectance follow from the mean electronic permittivity. The principal indices are listed lowest first, and the birefringence is their spread.", "Tensors have x along a and y in the plane of a and b, and a Born tensor is that of the atom at its site's listed position, with a row for each direction of the field. An element's sites are numbered in the structure's order.", "The listed frequencies are harmonic, at Γ and transverse, with each degenerate set given once, and a negative one is imaginary. Stability away from Γ wasn't calculated.", "The remaining notes are on the crystal's structure and ground state.", "r²SCAN puts Cu's and Ag's filled d levels too high, so such a compound's gap is typically 0.8 to 1.5 eV too narrow, and can close."], "caution": "Some of these results are doubtful; see the notes after them.", "values": {"static_permittivity": null, "electronic_permittivity": 4.08, "ionic_permittivity": null, "refractive_index": 2.02, "principal_refractive_indices": [1.998, 2.018, 2.044], "birefringence": 0.046, "reflectance_below_the_gap": 0.114, "electronic_polarisability_Å3_per_formula_unit": 22.6, "static_permittivity_tensor": null, "electronic_permittivity_tensor": [[4.15, 0, -0.05], [0, 3.99, 0], [-0.05, 0, 4.1]], "born_charges_e": [{"site": "Ag1", "mean": 1.32, "tensor": [[1.59, 0, 0.01], [0, 1.01, 0], [0.06, 0, 1.35]]}, {"site": "Ag2", "mean": 1.38, "tensor": [[1.38, 0, -0.28], [0, 1.17, 0], [-0.2, 0, 1.6]]}, {"site": "Sc", "mean": 4.38, "tensor": [[4.55, 0, 0.78], [0, 4.67, 0], [-0.44, 0, 3.91]]}, {"site": "As", "mean": 3.8, "tensor": [[3.86, 0, 0], [0, 3.99, 0], [0.19, 0, 3.56]]}, {"site": "O1", "mean": -2.07, "tensor": [[-2.84, 0, 0.6], [0, -1.23, 0], [0.88, 0, -2.15]]}, {"site": "O2", "mean": -1.7, "tensor": [[-1.55, 0, -0.32], [0, -1.3, 0], [-0.35, 0, -2.25]]}, {"site": "O3", "mean": -2.13, "tensor": [[-1.96, -0.57, -0.19], [-0.53, -2.74, -0.51], [-0.16, -0.5, -1.69]]}], "infrared_active_frequencies_cm-1": [-21, 47, 58, 76, 93, 121, 161, 180, 227, 249, 263, 300, 313, 354, 382, 412, 451, 744, 788, 815, 846], "permittivity_that_each_adds": null, "other_optical_frequencies_cm-1": [43, 43, 67, 74, 147, 180, 190, 227, 316, 336, 356, 365, 399, 456, 756, 799, 840, 854], "highest_polar_longitudinal_frequency_cm-1": 889}, "structure": {"cell": {"a": 9.068, "b": 5.736, "c": 7.207, "beta": 94.28}, "sites": [["Ag", "2a", 0, 0, 0], ["Ag", "4i", 0.3265, 0, 0.8006], ["Sc", "2c", 0, 0, 0.5], ["As", "4i", 0.3407, 0, 0.2904], ["O", "4i", 0.2281, 0, 0.4659], ["O", "4i", 0.2403, 0, 0.0852], ["O", "8j", 0.0442, 0.2647, 0.7003]], "relaxed_in": "r²SCAN", "starting_structure": "a calculated one, made by putting other elements into a structure from the Materials Project or the Crystallography Open Database and relaxing it with the learned potential PET-OMat"}, "ground_state": {"method": "r²SCAN", "program": "dft", "energy_above_hull_meV_per_atom": 17, "magnetic_order": "none"}, "notes_on_the_results": {"notes": ["The static permittivity is too unsure to count as a result. A vibration at Γ is imaginary, at 21i cm⁻¹, so in r²SCAN the crystal would distort, unless zero-point motion or heat holds it. The ions' response holds only at a minimum. Moving the atoms along the vibration at 21i cm⁻¹ would lower the space group to C2. From the electrons and the real vibrations alone, the static permittivity would be 16.7 along b, and from 9.79 to 12.4 in the plane of a and c, with a mean of 13.0. That leaves out a polar vibration that came out imaginary or at zero, so a real crystal's value may be far higher for a field along that vibration's dipole.", "The lowest optical vibration's kinetic energy is 68% Ag and 21% O, and the highest one's 88% O and 12% As.", "By site, the lowest vibration's kinetic energy is 68% Ag1 and 16% O2.", "The structure's symmetry forbids piezoelectricity."], "on_the_method": {"known_error": "In our tests against measurements, in r²SCAN, electronic permittivities under 5, in transition metals' compounds, were typically 10% off (4 crystals)."}}, "run_times": {"this_property": ["r²SCAN DFPT Γ-point phonons, permittivity and Born charges with their ground state (14 atoms, 75 k-points, further k-points of its own for the field's response): 41 s on 16 vCPUs (AMD EPYC).", "r²SCAN DFPT Γ-point phonons with their ground state (14 atoms, 320 k-points): 2.5 min on 16 vCPUs (Intel Xeon).", "Together these used 51 vCPU-minutes."]}}